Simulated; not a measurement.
{"formula": "BeAl6O10", "space_group": "P2_1/c", "property": "relaxed structure and ground state", "method": {"name": "r²SCAN+rVV10", "program": "dft", "in_general": "The crystal is relaxed with density functional theory in a plane-wave PAW code, using r²SCAN+rVV10, with spin. That is r²SCAN, a meta-GGA functional, with the nonlocal rVV10 term for dispersion forces. DFT starts from a learned potential's guess (PET-MAD or PET-OMat) where that lies near the starting structure, and from the starting structure too where the guess goes far. A few collinear magnetic orders are tried wherever a moment survives, and the relaxation keeps the starting symmetry unless such an order lowers it. All this is at 0 K, for perfectly ordered crystals, without zero-point energy, spin–orbit coupling or a Hubbard U."}, "values": {"volume_Å3_per_atom": 8.62, "density_g_per_cm3": 3.75, "formation_energy_eV_per_atom": -3.326, "cohesive_energy_eV_per_atom": 6.55, "band_gap_eV": 6.38, "least_direct_gap_eV": 6.38, "magnetic_order": "none"}, "structure": {"cell": {"a": 8.908, "b": 13.795, "c": 9.536, "beta": 90.03}, "sites": [["Be", "4e", 0.1558, 0.1443, 0.1255], ["Be", "4e", 0.3442, 0.6453, 0.3724], ["Al", "4e", 0.0583, 0.1491, 0.4592], ["Al", "4e", 0.1228, 0.6407, 0.5448], ["Al", "4e", 0.1293, 0.5411, 0.2801], ["Al", "4e", 0.1301, 0.7484, 0.294], ["Al", "4e", 0.1401, 0.5421, 0.8068], ["Al", "4e", 0.1454, 0.1558, 0.7906], ["Al", "4e", 0.3538, 0.6552, 0.0391], ["Al", "4e", 0.3654, 0.0398, 0.0302], ["Al", "4e", 0.3658, 0.0426, 0.5582], ["Al", "4e", 0.37, 0.2484, 0.0453], ["Al", "4e", 0.3767, 0.1405, 0.2948], ["Al", "4e", 0.4435, 0.6488, 0.7058], ["O", "4e", 0.0006, 0.0588, 0.8526], ["O", "4e", 0.0048, 0.7433, 0.6308], ["O", "4e", 0.0072, 0.0494, 0.3628], ["O", "4e", 0.0087, 0.6555, 0.8685], ["O", "4e", 0.0194, 0.6464, 0.3762], ["O", "4e", 0.2417, 0.6488, 0.7107], ["O", "4e", 0.2455, 0.0559, 0.7099], ["O", "4e", 0.2449, 0.15, 0.9705], ["O", "4e", 0.2443, 0.2378, 0.2058], ["O", "4e", 0.2487, 0.5557, 0.4473], ["O", "4e", 0.2486, 0.0535, 0.1997], ["O", "4e", 0.2536, 0.651, 0.2183], ["O", "4e", 0.2552, 0.7384, 0.4545], ["O", "4e", 0.2584, 0.5521, 0.9608], ["O", "4e", 0.2599, 0.1498, 0.4609], ["O", "4e", 0.4803, 0.1484, 0.1279], ["O", "4e", 0.4922, 0.1534, 0.6197], ["O", "4e", 0.4938, 0.5495, 0.6087], ["O", "4e", 0.4953, 0.2432, 0.3827], ["O", "4e", 0.4976, 0.559, 0.1053]], "relaxed_in": "r²SCAN+rVV10", "starting_structure": "a measured one from the Crystallography Open Database", "before_relaxation": {"space_group": "P2_1/c", "cell": {"a": 8.924, "b": 13.812, "c": 9.548, "beta": 90.03}, "sites": [["Be", "4e", 0.1557, 0.1441, 0.1254], ["Be", "4e", 0.3444, 0.645, 0.3722], ["Al", "4e", 0.0586, 0.1494, 0.4588], ["Al", "4e", 0.1229, 0.6407, 0.5451], ["Al", "4e", 0.1289, 0.5412, 0.2797], ["Al", "4e", 0.1301, 0.7484, 0.2944], ["Al", "4e", 0.1405, 0.542, 0.8074], ["Al", "4e", 0.1456, 0.1559, 0.7904], ["Al", "4e", 0.3535, 0.6554, 0.0389], ["Al", "4e", 0.3653, 0.0397, 0.0301], ["Al", "4e", 0.3657, 0.0426, 0.5586], ["Al", "4e", 0.3702, 0.2484, 0.0456], ["Al", "4e", 0.3768, 0.1405, 0.2951], ["Al", "4e", 0.4433, 0.6489, 0.7055], ["O", "4e", 0.0005, 0.059, 0.852], ["O", "4e", 0.0046, 0.7432, 0.6312], ["O", "4e", 0.008, 0.0497, 0.3624], ["O", "4e", 0.0087, 0.6556, 0.8692], ["O", "4e", 0.02, 0.6464, 0.3767], ["O", "4e", 0.2416, 0.6487, 0.7108], ["O", "4e", 0.245, 0.0557, 0.7097], ["O", "4e", 0.2454, 0.1501, 0.9704], ["O", "4e", 0.2447, 0.2379, 0.206], ["O", "4e", 0.2482, 0.5555, 0.4472], ["O", "4e", 0.2492, 0.0535, 0.1999], ["O", "4e", 0.2531, 0.651, 0.2179], ["O", "4e", 0.2548, 0.7387, 0.4546], ["O", "4e", 0.259, 0.552, 0.961], ["O", "4e", 0.2604, 0.1498, 0.461], ["O", "4e", 0.4797, 0.1485, 0.1285], ["O", "4e", 0.4919, 0.1533, 0.6204], ["O", "4e", 0.4936, 0.5497, 0.608], ["O", "4e", 0.4957, 0.2431, 0.3832], ["O", "4e", 0.4972, 0.5592, 0.1052]]}}, "measured": ["The calculation began from the structure of COD 1531069 (Alimpiev et al., Journal of Crystal Growth, 2002)."], "notes_on_the_results": {"notes": ["Relaxed BeAl₆O₁₀: space group P2_1/c, 136 atoms in the primitive cell, 8.62 Å³ per atom, 3.75 g/cm³", "Neighbours: Be1 and Be2 have 4 O at 1.56 to 1.70 Å [BeO₄ tetrahedron, angles 97 to 122°]. Al1 and Al12 have 4 O at 1.71 to 1.80 Å [AlO₄ tetrahedron, angles 106 to 117°]. Al2, Al3, Al4, Al8, Al10 and Al11 have 6 O at 1.82 to 2.04 Å [AlO₆ octahedron, uneven bonds, angles 79 to 104°]. Al5, Al6, Al7 and Al9 have 6 O at 1.81 to 2.04 Å [AlO₆ octahedron, uneven bonds, angles 77 to 105°]. O1, O2, O4, O17, O19 and O20 have 4 Al at 1.75 to 2.04 Å. O3 and O18 have 3 Al at 1.71 to 1.84 Å. O5, O8, O9, O10, O11, O12, O13 and O16 have 1 Be at 1.56 to 1.70 Å and 3 Al at 1.84 to 2.04 Å. O6 and O15 have 4 Al at 1.80 to 1.98 Å. O7 and O14 have 3 Al at 1.81 to 1.87 Å. The shortest Be–Al distance is 2.49 Å and Al–Al 2.70 Å.", "Formation energy: −3.326 eV per atom, from hcp Be (space group P6_3/mmc), fcc Al (space group Fm-3m) and O₂ molecules.", "Cohesive energy: 6.55 eV per atom, from free atoms. The elements' own are Be 3.89, Al 3.74, O 2.85.", "Magnetism: no moments survive from a start with parallel spins.", "Band gap (r²SCAN+rVV10): 6.38 eV, direct, at Γ."]}, "run_times": {"this_calculation": ["The learned potential PET-MAD, first guess at the structure, which DFT may not use (136 atoms): 37 s on 4 vCPUs (AMD EPYC).", "r²SCAN+rVV10 single point, 2 runs (136 atoms): 38 s (36 k-points) and 64 s (8 k-points, spin-polarised) on 16 vCPUs (AMD EPYC).", "r²SCAN+rVV10 relaxation (136 atoms, 8 k-points, 5 steps): 33 s on 16 vCPUs (Intel Xeon).", "r²SCAN+rVV10 single point with band energies, 2 runs (136 atoms, 8 k-points): 43 s (bands at 16 k-points) and 87 s (bands at 54 k-points) on 16 vCPUs.", "Together these used 73 vCPU-minutes."]}}